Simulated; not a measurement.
{"material": "amorphous InGaZnO₄", "defect": "Ba in place of In", "method": "These results are calculated by density functional theory, in the hybrid HSE06 unless a key names another functional. The film is modelled by 6 periodic cells, with no surface, which were chosen from 8 for a low energy and a wide gap. First the learned potential PET-MAD-S 1.6 quenched them from the melt at about 60 K/ps, with springs to keep hot anions from pairing. r²SCAN then aged each by keeping whichever of over 100 local disturbances lowered it, and r²SCAN+rVV10 relaxed it to zero stress. Plain r²SCAN then relaxed its atoms once more. Each site is a random In atom of a cell. The film only relaxes about the defect, and isn't melted or annealed with it, so an impurity that was there during growth may be bonded otherwise. Our plane-wave PAW DFT code relaxed each charge at fixed volume and spin, first in r²SCAN (500 eV) from distorted starts and from the neighbouring charges' structures, and then in HSE06 (450 eV) from the best of those, at the k-point (¼, ¼, ¼), with Γ too for the band edges. Spin–orbit coupling and zero-point motion are left out. Charged cells have Kumagai and Oba's correction, and vertical levels that of Gake et al., both in our own code, with the film's dielectric constants from perturbation theory in r²SCAN, at Γ in one to three of its cells.", "known_error": "In our tests, mostly on vacancies, H and main-group guests in oxides and nitrides, a site's thermodynamic level in HSE06 moved by 0.05 eV in VASP at the same structures (root mean square), by 0.2 in a cell four times as large, and by 0.2 with 60% more starts, which moved a mean of six sites by 0.1. Most hardly moved, and a few by 1 eV or more. Those starts moved HSE06's vertical levels by 0.4 eV, and formation energies in both HSE06 and r²SCAN by 0.2, apart from two sites in Si₃N₄. Where we compared them, HSE06's gaps of such cells lay from about 1.5 eV under measured ones (SiO₂ and AlN) to about 1 over (Nb₂O₅), so whether a level near an edge is in a real film's gap isn't settled.", "check_against_measurements": "In HSE06, eleven vertical levels in amorphous oxides were 0.9 eV from measured absorption, photoemission and detrapping energies (root mean square), which misses our bar of 0.6, though an absorption also has the attraction that these leave out. The error in a change was 1.2 eV, against 2.1 for predicting none. HSE06's thermodynamic levels in two silicate glasses failed against redox potentials in melts: under 80% of pairs were in order, and changes were worse than predicting none. A melt compensates each charge and these cells don't, and the errors follow the defect's charge, by about 1 eV for each unit.", "definitions": "A level is the Fermi level at which two relaxed charges are equal in energy, whatever barrier lies between them. A vertical level keeps the atoms of its first charge, and has no attraction between electron and hole. Each method's edges are its own highest filled and lowest empty levels of the same cell with nothing added. They can be tail states, and they and the film's own traps can lie on the miscoordinated atoms that a fast quench leaves. U is the level at which a charge gains an electron less that at which it loses one. It is given only at sites where every carrier is on or beside the defect, and the spin on the Ba changes in both steps with no bond between anions made or broken, so its mean needn't be the difference of the mean levels. A carrier counts as spread if under about half of it lies in a sphere of 15 atoms' volume. So small a cell can't hold a shallow, hydrogen-like state. A state with no unpaired electron is spin-restricted. Each method has its own state of each charge, which is the lowest that it found, except that one with a spread carrier has to be 0.7 eV lower to count, and one with a carrier trapped elsewhere 0.5 eV. Charges that weren't tried can be lower, as the film itself can trap further carriers. A bond is any contact within 0.45 Å of the covalent radii's sum that no third atom bridges at over 80°. Formation energies have the Fermi level at the method's own valence edge, and exchange atoms with bcc Ba and tetragonal In. They leave out what the glass itself gained, where undoing the defect shows a gain. If the Ba held all the change, its formal valence would be the charge plus 3.", "charges_tried": ["0", "−1"], "sites": 6, "levels": [{"charges": "0/−1", "above_valence_edge_in_hse06_ev": {"mean": 1.06, "standard_deviation": 0.43, "sites": 6}, "below_conduction_edge_in_hse06_ev": {"mean": 1.63, "standard_deviation": 0.35, "sites": 6}, "above_valence_edge_by_site_in_hse06_ev": [1.28, 0.38, 1.3, 1.21, 0.71, 1.5], "above_valence_edge_where_all_carriers_are_on_or_beside_the_defect_in_hse06_ev": {"mean": 0.98, "standard_deviation": 0.41, "sites": 5}, "above_valence_edge_in_r2scan_ev": {"mean": 0.33, "standard_deviation": 0.21, "sites": 6}, "notes_on_hse06": ["At 5 of the 6 sites the spin changes on the atoms beside the Ba, and hardly on the Ba itself.", "At 1 of the 6 sites a carrier lies mainly on the film's atoms beyond the defect's first neighbours at charge 0, in a trap that the film has anyway or that the defect made."]}], "vertical_levels": [{"from_charge": "0", "to_charge": "−1", "above_valence_edge_in_hse06_ev": {"mean": 2.43, "standard_deviation": 0.55, "sites": 5}, "below_conduction_edge_in_hse06_ev": {"mean": 0.24, "standard_deviation": 0.49, "sites": 5}, "above_valence_edge_by_site_in_hse06_ev": [2.52, 1.58, 2.88, 2.94, 2.25, null], "notes_on_hse06": ["At 2 of the 6 sites it lies within the conduction band.", "At 1 of the 6 sites there is no value, as a carrier lay away from the defect, the orbital nearest the gap wasn't the defect's, the changed state wasn't found on it, or a calculation failed. The mean leaves such sites out."]}, {"from_charge": "−1", "to_charge": "0", "above_valence_edge_in_hse06_ev": {"mean": 0.2, "sites": 1}, "below_conduction_edge_in_hse06_ev": {"mean": 2.5, "sites": 1}, "above_valence_edge_by_site_in_hse06_ev": [null, null, 0.2, null, null, null], "notes_on_hse06": ["At 5 of the 6 sites there is no value, as a carrier lay away from the defect, the orbital nearest the gap wasn't the defect's, the changed state wasn't found on it, or a calculation failed. The mean leaves such sites out."]}], "states_in_hse06": [{"charge": "0", "sites_by_where_its_carriers_lie": {"on or beside the defect": 5, "some trapped elsewhere in the film": 1}, "sites_where_it_is_the_lowest_of_the_charges_tried_somewhere_in_the_gap": 6, "sites_by_unpaired_electrons": {"1": 6}, "sites_by_element_with_most_spin": {"O": 6}, "the_guests_spin_and_bonds_are_of": "the 5 of these sites with no carrier elsewhere", "spin_on_the_added_Ba_where_the_state_has_unpaired_electrons": {"mean": 0.01, "standard_deviation": 0.01, "sites": 5}, "bonds_of_the_added_Ba": {"O": {"mean_number": 7.8, "mean_length_angstrom": 2.73}}, "formation_energy_in_r2scan_ev": {"mean": -0.21, "standard_deviation": 0.58, "sites": 6}}, {"charge": "−1", "sites_where_it_is_the_lowest_of_the_charges_tried_somewhere_in_the_gap": 6, "sites_by_unpaired_electrons": {"0": 6}, "bonds_of_the_added_Ba": {"O": {"mean_number": 7.0, "mean_length_angstrom": 2.68}}, "formation_energy_in_r2scan_ev": {"mean": 0.12, "standard_deviation": 0.7, "sites": 6}}], "film": {"cells": 6, "atoms_in_a_cell": {"Ga": 15, "In": 15, "O": 60, "Zn": 15}, "atoms_of_all_its_cells_by_number_of_bonds_in_r2scan": {"Ga": {"4": 48, "5": 37, "6": 5}, "In": {"5": 43, "6": 47}, "O": {"2": 1, "3": 147, "4": 210, "5": 2}, "Zn": {"3": 1, "4": 60, "5": 28, "6": 1}}, "density_in_r2scan_rvv10_g_per_cm3": 6.09, "static_dielectric_constant_in_r2scan": 12.78, "electronic_dielectric_constant_in_r2scan": 4.14, "gap_in_hse06_ev": 2.69, "gap_in_r2scan_ev": 1.5, "cells_found_to_trap_one_hole_stably_with_nothing_added_in_hse06": "6 of 6", "level_of_that_hole_above_valence_edge_in_hse06_ev": {"mean": 0.62, "standard_deviation": 0.11, "sites": 6}, "cells_found_to_trap_one_electron_stably_with_nothing_added_in_hse06": "0 of 6"}, "run_times": ["a batch of r²SCAN relaxations in our DFT code, 61 runs (105 atoms): 16 to 755 s each on 16 vCPUs (AMD EPYC).", "a batch of r²SCAN single points in our DFT code, 6 runs (105 atoms): 10 to 14 s each on 16 vCPUs (AMD EPYC).", "a batch of HSE06 relaxations in our DFT code, 27 runs (105 atoms): 92 to 2,424 s each on 16 vCPUs (AMD EPYC, Intel Xeon).", "a batch of HSE06 single points in our DFT code, 12 runs (105 atoms): 35 to 366 s each on 16 vCPUs (AMD EPYC)."]}